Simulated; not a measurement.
{"formula": "Au14SnSb", "space_group": "Amm2", "property": "plasma frequency and Fermi velocity", "method": {"name": "r²SCAN", "program": "The DFT code and BoltzTraP2 26.3.1", "known_error": "In our tests on 28 metals, its plasma frequencies missed the measured ones by 13% in the median and were mostly too high, most of all in the magnets Fe and FeSn, at 1.7 and 2.6 times the measured."}, "notes": ["BoltzTraP2 interpolated the bands from 2105 irreducible k-points. The sums over the Fermi surface are at 300 K, without spin–orbit coupling. The plasma frequency is Drude's, unscreened. All electrons are taken to have one mean free path λ, which isn't calculated. Correlations that make electrons heavier are left out."], "caution": "The crystal's structure or ground state is in some doubt; see the notes after the results.", "structure": {"cell": {"a": 10.042, "b": 7.103, "c": 8.671}, "sites": [["Au", "2a", 0, 0, 0], ["Au", "2a", 0, 0, 0.499], ["Au", "4c", 0.2264, 0, 0.2564], ["Au", "4c", 0.229, 0, 0.7529], ["Au", "4d", 0, 0.2489, 0.7496], ["Au", "4e", 0.5, 0.298, 0.4932], ["Au", "8f", 0.2251, 0.2527, 0.5048], ["Sn", "2b", 0.5, 0, 0.7014], ["Sb", "2b", 0.5, 0, 0.281]], "relaxed_in": "r²SCAN", "starting_structure": "a calculated one from the Alexandria database"}, "values": {"plasma_frequency_eV": 6.32, "rms_fermi_velocity_1e5_m_per_s": 9.96, "resistivity_times_mean_free_path_1e-16_ohm_m2": 13.0, "lowest_plasma_frequency_eV": 6.24, "highest_plasma_frequency_eV": 6.43, "resistivity_times_mean_free_path_along_best_axis_1e-16_ohm_m2": 12.4, "resistivity_times_mean_free_path_along_worst_axis_1e-16_ohm_m2": 13.3}, "ground_state": {"method": "r²SCAN", "program": "dft", "energy_above_hull_meV_per_atom": 52, "magnetic_order": "none"}, "notes_on_the_results": {"notes": ["The plasma frequency is 6.43 eV along c, 6.29 along a and 6.24 along b, with a root mean square of 6.32. On their own k-mesh, these sums have 0.30 states per eV and atom at the Fermi level.", "The resistivity times λ is 12.4 × 10⁻¹⁶ Ω m² along c, 13.3 along a and 13.3 along b, with a harmonic mean of 13.0.", "The remaining notes are on the crystal's structure and ground state.", "The crystal's relaxation moved far from the starting structure."]}, "run_times": {"this_property": ["r²SCAN single point with band energies, 13 runs (16 atoms, 144 k-points): from 31 s (bands at 60 k-points) to 3.7 min (bands at 527 k-points) on 16 vCPUs, summing to 26 min.", "BoltzTraP2, band interpolation and Boltzmann transport, 5 runs (16 atoms): from 7 s (5 bands, 60 irreducible k-points) to 42 s (7 bands, 2,105 irreducible k-points) on 4 vCPUs (Intel Xeon), summing to 96 s.", "Together these used 7.1 vCPU-hours."]}}